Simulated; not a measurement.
{"formula": "WI2Cl2", "space_group": "Cmmm", "property": "Bader charges", "method": {"name": "r²SCAN+U+rVV10 (U = 3 eV on W), with Bader's analysis of the density", "program": "our DFT code", "known_error": "In our tests on over 100 crystals, our DFT code's and VASP's mean charges of an element differed by 0.01 e in the median, and by about 0.3 e at most, in perchlorates, where our DFT code's match a calculation with all the electrons."}, "notes": ["A Bader charge is not an oxidation state: in a salt it's usually smaller, and in an alloy it also counts how the atoms share the space.", "Our own script averages the atoms' charges, and gives any maximum of the density on a bond between two like atoms of a non-metal or metalloid to those atoms.", "The values leave out spin–orbit coupling.", "The remaining notes are on the crystal's structure and ground state.", "The magnetic orders were compared without spin–orbit coupling, which is strong on W, and can change which is lowest.", "r²SCAN+U+rVV10 can choose the wrong magnetic order, or give one to a crystal that really has none."], "caution": "The crystal's structure or ground state is in some doubt; see the notes after the results.", "values": {"mean_charges_e": {"W": 1.69, "I": -0.27, "Cl": -0.58}, "mean_basin_volumes_Å3": {"W": 15.3, "I": 38.9, "Cl": 30.1}}, "structure": {"cell": {"a": 8.243, "b": 9.229, "c": 4.031}, "sites": [["W", "2a", 0, 0, 0], ["I", "4j", 0, 0.2115, 0.5], ["Cl", "4g", 0.2832, 0, 0]], "relaxed_in": "r²SCAN+U+rVV10 (U = 3 eV on W)", "starting_structure": "a calculated one, made by putting other elements into a structure from the Materials Project or the Crystallography Open Database and relaxing it with the learned potential PET-OMat"}, "ground_state": {"method": "r²SCAN+U+rVV10", "program": "our DFT code", "energy_above_hull_meV_per_atom": 98, "magnetic_order": "ferromagnetic"}, "notes_on_the_results": {"notes": ["The remaining notes are on the crystal's structure and ground state.", "The crystal's relaxation began in space group Immm with 10 atoms in the primitive cell, and ended within 0.03 Å of the higher symmetry of space group Cmmm.", "The gap depends on the magnetic order: on the k-points of the final runs in r²SCAN+U+rVV10, an order with opposed spins at +1.2 meV per W has a gap about 0.4 eV wider than the given order's.", "A U works against bonds between atoms of Mo or W, and favours moments in their place. In this crystal, atoms of Mo or W have moments, and their polyhedra share edges or faces. Not all such neighbours really bond. But if these do, their moments, their couplings and the gap may be false, and a form with shorter bonds may be more stable.", "The gap in r²SCAN+U+rVV10 may be too narrow, but a U on Mo or W can also open a gap in a crystal that is really a metal."]}, "run_times": {"this_property": ["Our DFT code, r²SCAN+U+rVV10 single point with Bader charges (10 atoms, 192 k-points, spin-polarised): 33 s on 16 vCPUs (Intel Xeon)."]}}